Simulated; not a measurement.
{"formula": "NiCu5Zn6", "space_group": "Immm", "property": "relaxed structure and formation energy", "method": {"name": "r²SCAN", "program": "dft", "known_error": "On alloys and other crystals with few anions or none in our tests, it missed measured formation enthalpies by 0.05 eV per atom and volumes by 1.5% on average. Its competing phases and elements may have used any of our builds. Put on one zero, their energies agreed within 0.13 meV per atom in nine of ten, but about one magnetic run in fifty ended in another state."}, "notes": ["A learned potential took the relaxation's first steps, and DFT finished it. No distortion of lower symmetry was looked for, except any that an order of spins or orbitals brings, so the crystal may be unstable against one.", "The hull is built from a list of measured and predicted phases of these elements, in the same method. Most of those were relaxed by a learned potential and then loosely by DFT, which in a few left the potential's cell as it was.", "In our tests the cohesive energies of 22 transition metals missed by 0.4 eV per atom on average, and a compound carries its elements' errors in proportion.", "The states at the Fermi level are averaged over about 0.1 eV.", "A label such as Cu1 counts that element's sites, in the structure's order.", "The formation energy is relative to ferromagnetic fcc Ni, fcc Cu and hcp Zn.", "Our list of phases has no other structure of this formula, so none was compared."], "values": {"formation_energy_eV_per_atom": -0.129, "energy_above_hull_meV_per_atom": 5, "cohesive_energy_eV_per_atom": 2.88, "band_gap_eV": 0.0, "states_at_fermi_level_per_eV_per_atom": 0.27, "unenhanced_sommerfeld_coefficient_mJ_per_K2_per_mol_of_atoms": 0.65, "density_g_per_cm3": 8.65, "volume_Å3_per_atom": 12.29, "magnetic_order": "none", "dimensions_of_bonding": 3, "is_polar": false, "nearest_neighbours_Å": {"Ni–Zn": 2.48, "Cu–Zn": 2.5}, "neighbours": {"Ni": "8 Zn (4 at 2.48 and 4 at 2.50 Å) and 6 Cu (2 at 2.88 and 4 at 2.94 Å)", "Cu1": "8 Zn (4 at 2.50 and 4 at 2.54 Å), 2 Ni at 2.88 Å and 4 Cu at 2.93 Å", "Cu2": "8 Zn (6 at 2.53 and 2 at 2.54 Å) and 6 Cu (2 at 2.88, 2 at 2.90 and 2 at 2.93 Å)", "Cu3": "8 Zn (4 at 2.51, 2 at 2.52 and 2 at 2.53 Å), 4 Cu (2 at 2.88 and 2 at 2.90 Å) and 2 Ni at 2.94 Å", "Zn1": "2 Ni at 2.50 Å, 6 Cu (2 at 2.52 and 4 at 2.54 Å) and 6 Zn (1 at 2.81, 4 at 2.90 and 1 at 2.95 Å)", "Zn2": "1 Ni at 2.48 Å, 7 Cu (1 at 2.50, 2 at 2.51 and 4 at 2.53 Å) and 6 Zn at 2.84 to 2.97 Å"}, "lowest_mixture_of_other_formulas": [{"formula": "Cu5Zn8", "space_group": "I-43m", "share_of_atoms": 0.57, "formation_energy_eV_per_atom": -0.126, "structure_is_from": "the Materials Project"}, {"formula": "Cu3Zn", "space_group": "Pm-3m", "share_of_atoms": 0.263, "formation_energy_eV_per_atom": -0.076, "structure_is_by_analogy": true}, {"formula": "NiZn", "space_group": "P4/mmm", "share_of_atoms": 0.167, "formation_energy_eV_per_atom": -0.254, "structure_is_from": "the Materials Project"}], "energy_above_that_mixture_meV_per_atom": 5}, "structure": {"cell": {"a": 4.13, "b": 5.756, "c": 12.41}, "sites": [["Ni", "2a", 0, 0, 0], ["Cu", "2d", 0.5, 0, 0.5], ["Cu", "4i", 0, 0, 0.3331], ["Cu", "4j", 0.5, 0, 0.169], ["Zn", "4h", 0, 0.2563, 0.5], ["Zn", "8l", 0, 0.2469, 0.1641]], "relaxed_in": "r²SCAN", "before_relaxation": {"source": "a calculated one from the Alexandria database", "space_group": "Immm", "cell": {"a": 4.108, "b": 6.078, "c": 12.372}, "sites": [["Ni", "2a", 0, 0, 0], ["Cu", "2d", 0.5, 0, 0.5], ["Cu", "4i", 0, 0, 0.3329], ["Cu", "4j", 0.5, 0, 0.1703], ["Zn", "4h", 0, 0.2576, 0.5], ["Zn", "8l", 0, 0.2462, 0.1636]]}}, "notes_on_the_results": {"notes": ["The relaxed crystal is itself among the listed phases, one from Alexandria.", "No lower state came from starting with parallel or opposed spins."]}, "run_times": {"relaxation_and_ground_state": ["The learned potential PET-OMat, first guess at the structure, which DFT may not use (12 atoms): 10 s on 4 vCPUs (AMD EPYC).", "r²SCAN single point, 9 runs (12 atoms): from 13 s (243 k-points, light settings) to 24 s (243 k-points, spin-polarised, light settings) on 4 vCPUs (AMD EPYC), summing to 2.5 min.", "r²SCAN single point, 5 runs: from 9 s (12 atoms, 648 k-points) to 32 s (24 atoms, 162 k-points, spin-polarised, light settings) on 16 vCPUs (AMD EPYC), summing to 1.9 min.", "r²SCAN relaxation, 2 runs (12 atoms): 16 s (243 k-points, 9 steps) and 23 s (648 k-points, 7 steps) on 16 vCPUs (AMD EPYC).", "r²SCAN single point with band energies (12 atoms, 320 k-points, bands at 249 k-points): 15 s on 16 vCPUs (AMD EPYC).", "Together these used 55 vCPU-minutes."]}}